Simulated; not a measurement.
{"formula": "Ti5VIr2", "space_group": "P-4m2", "property": "altermagnetism and spin splitting", "method": {"name": "r²SCAN", "program": "dft", "known_error": "Its classing of a given order agreed with a second analysis for all 137 antiferromagnets in our tests, so it is as sure as the calculated order and structure."}, "notes": ["In the calculated order, spins are opposed in all of the V–V pairs at 4.90 Å and in none at 4.99 Å. The real crystal's pattern can be another.", "The values leave out spin–orbit coupling.", "The remaining notes are on the crystal's structure and ground state.", "r²SCAN can give a metal moments that are too large, or that the real one lacks, and can choose the wrong order."], "values": {"is_altermagnet": false, "largest_spin_moment_within_a_sphere_μB": 0.73, "best_other_order_less_best_altermagnet_meV_per_magnetic_atom": -18}, "structure": {"cell": {"a": 4.99, "c": 4.905}, "sites": [["Ti", "1a", 0, 0, 0], ["Ti", "4k", 0.2493, 0.5, 0.2506], ["V", "1d", 0, 0, 0.5], ["Ir", "2g", 0, 0.5, 0.7475]], "relaxed_in": "r²SCAN", "starting_structure": "a calculated one from the Open Quantum Materials Database"}, "ground_state": {"method": "r²SCAN", "program": "dft", "energy_above_hull_meV_per_atom": 38, "magnetic_order": "antiferromagnetic"}, "notes_on_the_results": {"notes": ["It isn't an altermagnet, since a translation takes one spin's atoms to the other's, which makes the two spins' bands the same at every k-point. Of the orders that were searched, the best altermagnet lies 18 meV per V higher. That compares the best order of each sort on the structure and k-points of the search's rougher runs, and so leaves out what each gains by relaxing."]}}